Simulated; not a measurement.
{"formula": "Sr2NH", "space_group": "R-3m", "property": "Bader charges", "method": {"name": "r²SCAN, with Bader's analysis of the density", "program": "our DFT code", "known_error": "In our tests on over 100 crystals, our DFT code's and VASP's mean charges of an element differed by 0.01 e in the median, and by about 0.3 e at most, in perchlorates, where our DFT code's match a calculation with all the electrons."}, "notes": ["A Bader charge is not an oxidation state: in a salt it's usually smaller, and in an alloy it also counts how the atoms share the space.", "Our own script averages the atoms' charges, and gives any maximum of the density on a bond between two like atoms of a non-metal or metalloid to those atoms.", "The remaining notes are on the crystal's structure and ground state.", "The gap in r²SCAN is typically 20 to 30% too narrow, by our tests."], "structure": {"cell": {"a": 3.806, "c": 18.932}, "sites": [["Sr", "6c", 0, 0, 0.2615], ["N", "3a", 0, 0, 0], ["H", "3b", 0, 0, 0.5]], "relaxed_in": "r²SCAN", "starting_structure": "a calculated one from the Materials Project"}, "values": {"mean_charges_e": {"Sr": 1.39, "N": -1.99, "H": -0.8}, "mean_basin_volumes_Å3": {"Sr": 20.1, "N": 21.6, "H": 17.2}}, "ground_state": {"method": "r²SCAN", "program": "our DFT code", "energy_above_hull_meV_per_atom": 0, "magnetic_order": "none"}, "run_times": {"this_property": ["Our DFT code, r²SCAN single point with Bader charges (4 atoms, 500 k-points): 3 s on 4 vCPUs (AMD EPYC)."]}}